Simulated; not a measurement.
{"formula": "Sr2CrTaO6", "space_group": "I4/m", "property": "orbital make-up of the electronic states", "method": {"name": "r²SCAN+U (U = 1 eV on Cr), with Löwdin's projections of the states", "program": "our DFT code", "known_error": "In our tests on eleven compounds of Cr to Ni, VASP's U, which acts on other orbitals than our DFT code's, gave the d states 1 to 9 points more of the valence edge, in one made the lowest empty state another band's, and moved the d states' centre up by up to 0.4 eV and the anion's p down by up to 0.6 in the five where those were compared, while another choice of orbitals often changes a share by 10 to 60% of itself."}, "notes": ["Our DFT code projects the states on free atoms' orbitals, made orthogonal by Löwdin's method, and our own script averages over energy, so counts and shares are approximate.", "A shell's centre is the mean energy of the middle 80% of its filled states, over all its element's atoms, and its marks are the means around their 10% and 90% points. Its count includes its share of the bonds, so a formally empty shell has one too.", "What a shell has below the lowest energy that is counted, as in the 2s bands of N, O and F, is left out, so its count can be short.", "Energies are from the valence-band top, and states are counted down to −12 eV. A shell may have gaps between its marks, so its centre is a mean and needn't be a level. Weight in a distant band can pull a mark far out, and the centre too.", "The U lowers the filled states of the shell that it acts on and raises the empty ones, so these figures depend on its size.", "The shares of the highest filled and the lowest empty state are means over any states that are degenerate with them. Those within 0.3 eV can differ, since a flatter band nearby can outweigh that state.", "The rest of the states lies in shells that aren't named, such as most elements' outer s, or in no orbital, as between the atoms. Most metals' empty p shells aren't projected on, so their neighbours' counts and shares take in part of that weight.", "The empty d shell of Sr is projected on for the shares, and not for the counts.", "The d shell of Sr is wide enough to take in part of the neighbours' states, so its weight in the filled states can be too high.", "These states are calculated without spin–orbit coupling, which would split Ta 5d.", "The remaining notes are on the crystal's structure and ground state.", "In our tests on oxides, the gap in r²SCAN with a U missed measured ones by 0.5 eV on average, and was about as often too wide as too narrow.", "r²SCAN+U can choose the wrong magnetic order, or give one to a crystal that really has none."], "values": {"filled_shells": {"Cr 3d": {"electrons_per_atom": 4.1, "centre_eV": -2.43, "lower_mark_eV": -5.2, "upper_mark_eV": -0.3}, "Ta 5d": {"electrons_per_atom": 2.4, "centre_eV": -4.69, "lower_mark_eV": -5.6, "upper_mark_eV": -2.9}, "O 2p": {"electrons_per_atom": 5.1, "centre_eV": -3.22, "lower_mark_eV": -5.4, "upper_mark_eV": -1.4}}, "shares_within_0.3_eV_of_the_valence_band_top_percent": {"Cr 3d": 56, "O 2p": 40, "Sr 4d": 2, "the rest": 3}, "shares_within_0.3_eV_of_the_conduction_band_bottom_percent": {"Ta 5d": 44, "Cr 3d": 44, "O 2p": 6, "Sr 4d": 4, "the rest": 2}, "shares_of_the_highest_filled_state_percent": {"Cr 3d": 55, "O 2p": 41, "Sr 4d": 2, "the rest": 2}, "shares_of_the_lowest_empty_state_percent": {"Ta 5d": 46, "Cr 3d": 45, "Sr 4d": 5, "O 2p": 3, "the rest": 1}}, "structure": {"cell": {"a": 5.565, "c": 7.92}, "sites": [["Sr", "4d", 0, 0.5, 0.25], ["Cr", "2a", 0, 0, 0], ["Ta", "2b", 0, 0, 0.5], ["O", "4e", 0, 0, 0.2502], ["O", "8h", 0.223, 0.2774, 0]], "relaxed_in": "r²SCAN+U (U = 1 eV on Cr)", "starting_structure": "a calculated one from the Alexandria database"}, "ground_state": {"method": "r²SCAN+U", "program": "our DFT code", "energy_above_hull_meV_per_atom": 0, "magnetic_order": "antiferromagnetic"}, "notes_on_the_results": {"notes": ["The remaining notes are on the crystal's structure and ground state.", "The crystal's relaxation began in space group P2_1/c with 20 atoms in the primitive cell, and ended within 0.03 Å of the higher symmetry of space group I4/m."]}, "run_times": {"this_property": ["Our DFT code, r²SCAN+U single point with density of states, 2 runs (40 atoms, 4×4×4 k-mesh, 7×7×7 k-mesh for the density of states, spin-polarised): 3.6 min each on 16 vCPUs (AMD EPYC).", "Of these, the runs added for the analysis of the shells (methods run: r²SCAN+U) used 58 vCPU-minutes.", "Of these, the runs added for the analysis of the band edges (methods run: r²SCAN+U) used 58 vCPU-minutes.", "A calculation may also rest on runs that weren't added for it."]}}